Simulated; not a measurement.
{"formula": "SrSnSeS", "space_group": "Pmm2", "property": "band gap under pressure", "method": {"name": "r²SCAN+rVV10, from cells of slightly less and more volume with the shape and atoms relaxed, at 0 K", "program": "dft", "known_error": "In our tests of r²SCAN on nine mostly stiff crystals without moments, the gap's dE/d ln V was on average 1.0 eV from the measured one and its dE/dP 7 meV per GPa, though a soft crystal's error per GPa can be many times that."}, "notes": ["The slopes leave out spin–orbit coupling, which can change them.", "The remaining notes are on the crystal's structure and ground state.", "With spin–orbit coupling a gap in r²SCAN+rVV10 is usually too narrow, so it needn't be nearer the real one than the gap without."], "caution": "Some of these results are doubtful; see the notes after them.", "values": {"gap_slope_with_pressure_meV_per_GPa": -72.5, "gap_slope_with_log_volume_eV": 3.17, "least_direct_gap_slope_with_log_volume_eV": 3.26, "hydrostatic_bulk_modulus_GPa": 43.7}, "structure": {"cell": {"a": 4.229, "b": 5.996, "c": 4.424}, "sites": [["Sr", "1a", 0, 0, 0], ["Sn", "1d", 0.5, 0.5, 0.464], ["Se", "1c", 0.5, 0, 0.4959], ["S", "1b", 0, 0.5, 0.0785]], "relaxed_in": "r²SCAN+rVV10", "starting_structure": "a calculated one from the Alexandria database"}, "ground_state": {"method": "r²SCAN+rVV10", "program": "dft", "energy_above_hull_meV_per_atom": 61, "band_gap_eV": 0.42, "band_gap_with_spin_orbit_eV": 0.3, "magnetic_order": "none"}, "notes_on_the_results": {"notes": ["With 2% less and more volume (steps of 0.02 in ln V), and the shape and atoms relaxed, the pressure changes by +0.91 and −0.84 GPa, which is a bulk modulus of 43.7 GPa. Each 1% of volume changes a by 0.26%, b by 0.28% and c by 0.45%.", "The r²SCAN+rVV10 gap changes by −64 meV when squeezed and by +62 meV when stretched, so dE/d ln V is 3.17 eV and dE/dP is −72.5 meV per GPa.", "The least direct gap changes by −66 meV when squeezed and by +65 meV when stretched, so its dE/d ln V is 3.26 eV and its dE/dP is −74.7 meV per GPa.", "Its elastic constants didn't settle whether the structure is mechanically stable, and these results are for it with its symmetry kept.", "The remaining notes are on the crystal's structure and ground state.", "In r²SCAN+rVV10, a gap as narrow as this crystal's is often half the real one, or less."]}, "run_times": {"this_property": ["r²SCAN+rVV10 relaxation in a fixed cell, 6 runs (4 atoms, 350 k-points): from 14 s (1 step) to 28 s (4 steps) on 4 vCPUs (AMD EPYC), summing to 2.1 min.", "r²SCAN+rVV10 single point with band energies, 3 runs (4 atoms, 200 k-points): from 10 s (bands at 76 k-points) to 15 s (bands at 59 k-points) on 4 vCPUs (AMD EPYC), summing to 38 s.", "Together these used 11 vCPU-minutes."]}}